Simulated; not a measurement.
{"series": "Guests making the same hops into vacancies of amorphous WN, in which only the guest changes", "guest": "Cu", "host": "amorphous WN", "what": "One Cu atom on a site of W, hopping into a vacancy of that site's element beside it. A real glass needn't diffuse by vacancies, which can close up, above all when it's warm.", "method": "Plane-wave PAW DFT in our DFT code, in neutral cells at the host's own lattice, with a Gaussian smearing of 0.1 eV and no vibrational terms. r²SCAN relaxed the atoms to about 0.025 eV/Å, and ran climbing-image elastic bands to 0.06, at the one k-point (¼, ¼, ¼) and without the program's default test that a top has only one unstable direction. Its energies are single points with a search for lower electronic states, on a shifted 2×2×2 mesh, with a smooth cutoff centred on 510 eV, and are extrapolated to no smearing. PBEsol and RPBE have the same structures, scaled to the host's volume in that functional, with no relaxation or search of their own, so a very low barrier can come out negative. They start from r²SCAN's state, or for a foreign guest from V to Ni afresh, with a moment on it.", "search": "The learned potential PET-MAD-S 1.6 tried 24 random vacancies, each with up to three of its nearest like atoms. 24 stayed open at both ends of a hop with a barrier, and each took its easiest such hop. r²SCAN ran 12 of them for the host's own atom, and these are among those that it confirmed. So they aren't a fair sample of all its sites, and probably favour that atom over a guest. A guest starts from that atom's band. The potential also relaxed three bowed paths for it, and r²SCAN ran the lowest that went another way, if that was about as low. Other neighbours' hops, and the vacancy's way back round the guest, weren't tried.", "definitions": "The substitution energy is that of exchanging a host atom for the guest, with both elements as reservoirs. It and the binding count from any lower state to which the host relaxed once its atom was put back (host_settled_by_eV). A vacancy's formation energy is against its own element too. The binding is positive where the guest makes the vacancy cheaper to form. The barrier is the path's top over its start. The activation over the host's own atom is the guest's barrier, less that atom's on the same hop and less the binding. An element's reference is its crystal, relaxed in each functional: face-centred cubic Cu; body-centred cubic W. A rate is (kT/h) exp(−barrier/kT), with that prefactor assumed, for a guest that is already at the start. It ignores the hop back, and so is no rate of diffusion. Neighbours lie within 0.45 Å of the sum of the two covalent radii. Charges and volumes are Bader's, and are null where the program warned of unstable basins at or beside the guest, and for Be, whose charges proved erratic. Moments are Hirshfeld's, and in a host that is otherwise no magnet a small one on the cell alone may be an artefact. atoms_near lists those within 3.6 Å of the guest, by their x, y and z from it in Å. band is at the one k-point, and gives each image's distance of the guest from its start in Å, and its energy in eV. Of the other bands, an unfinished one was usually stopped as too high, so its top is no saddle, and one to no well ends under 0.05 eV below its top. band's_warnings are the program's own codes. estimated_change_at_a_relaxed_volume_eV comes from the pressures and the bulk modulus, and isn't included in any value.", "lab_check": "This sort of host hasn't been checked. In metallic glasses, changes between guests in the main method's mean activation over the host's own atom missed those in measured activation energies of diffusion by 105% of their size.", "known_errors": "Sites differ, and one guest's barriers in one host scatter by a median 60% of their mean. A missed path leaves a barrier too high. Twice as many bowed paths from another seed moved 48 barriers by a mean of 0.000 eV (0.0% of their mean size). Going from the one k-point to the mesh moved 1309 barriers of voids and vacancies by a mean of 0.05 eV (5% of their mean size), and a 3×3×3 mesh then moved 16 voids' barriers by a mean of 0.02 eV (1% of their mean size). VASP's r²SCAN, on the same structures, differed from 23 barriers by a mean of 0.005 eV (0.5% of their mean size). The test of a top's order left 13 voids' barriers unchanged, 12 of them in metallic glasses. Three more, in trial cells of nitrides, gave no comparison, as the repeat found a lower start. No larger cell was tried.", "the_host": {"cells": "3 periodic cells with no surface, chosen from four or five for a low energy and no strong Bragg peak, though so small a cell can be partly ordered or demixed. Learned potentials quenched them from the melt (NEP89, under 1 GPa, at about 200 and 500 K/ps; PET-MAD-S 1.6 at about 300 K/ps), with springs to keep hot anions from pairing. The learned PET-MAD-S 1.6 annealed each briefly and kept whichever of 360 or more local disturbances, swaps of unlike atoms among them, lowered it, and r²SCAN relaxed it to about zero stress. Such a glass can still settle further, and a deposited film can be more porous, less pure or crystalline.", "atoms_in_a_cell": {"N": 56, "W": 56}, "in_r²SCAN_without_spin": {"density_g_cm3": 14.01, "one_cell's_rough_bulk_modulus_GPa": 280, "states_at_the_Fermi_level_per_eV_and_atom": 0.3, "mean_Bader_charges_e": {"N": -1.47, "W": 1.47}}}, "over_the_hops": {"on_W_sites": {"substitution_energy_eV": {"count": 4, "mean": {"r²SCAN": 1.07, "PBEsol": 1.33, "RPBE": 0.96}, "r²SCAN's_range": [0.66, 1.58], "r²SCAN's_standard_error": 0.21, "methods'_agreement_beyond_0.05_eV": {"on_each_member's_sign": {"agree": 4, "disagree": 0}, "on_each_pair's_order": {"agree": 5, "disagree": 0, "too_close_to_tell": 1}}}, "binding_to_the_vacancy_eV": null, "barrier_eV": null, "activation_over_the_host's_own_atom_eV": null}}, "hops": [{"hop": 1, "cell": 1, "between_sites_of": "W", "no_barrier": "From both sites the guest relaxed to within 1 Å of one place, so it makes no hop between them.", "no_binding": "The guest's places with and without the vacancy are 2.4 Å apart, so the difference between two sites would count as binding.", "doubts": ["At the start, the guest lies over 1 Å from its place in the hop of the host's own atom."], "substitution_energy_eV": {"r²SCAN": 0.8, "PBEsol": 1.15, "RPBE": 0.73}, "barrier_of_the_host's_own_atom_eV": {"r²SCAN": 0.86, "PBEsol": 0.86, "RPBE": 0.79}, "vacancy's_formation_energy_with_no_guest_eV": {"PBEsol": 2.28, "RPBE": 1.37}, "in_r²SCAN": {"with_no_vacancy": {"distance_from_the_site_Å": 0.5, "neighbours": {"N": {"count": 2, "shortest_Å": 1.94, "mean_Å": 1.95}, "W": {"count": 9, "shortest_Å": 2.62, "mean_Å": 2.98}}, "charge_e": 0.5, "volume_Å³": 10.8, "moment_μB": 0.0}, "at_the_start": {"neighbours": {"N": {"count": 4, "shortest_Å": 1.98, "mean_Å": 2.1}, "W": {"count": 4, "shortest_Å": 2.68, "mean_Å": 2.89}}, "charge_e": 0.71, "volume_Å³": 11.0, "moment_μB": 0.0, "atoms_near": "N -1.55 0.50 1.12; N -1.05 -0.04 -1.78; N 1.91 -0.91 0.32; N 1.15 1.58 -1.07; W -1.00 -0.80 2.35; W 1.70 0.10 2.11; W 2.76 0.99 -0.30; N -1.26 -2.60 -0.72; N -1.36 2.62 -1.00; N 0.23 1.19 2.87; W 0.01 2.13 -2.43; N 1.78 -1.64 -2.37; W 1.52 -2.59 1.58; W -2.62 1.20 -1.84; W 0.65 -3.17 -1.22; W 0.18 -1.08 -3.31; W -2.54 2.30 0.67; W -2.37 -1.64 -2.13"}}}, {"hop": 2, "cell": 1, "between_sites_of": "W", "no_barrier": "From both sites the guest relaxed to within 1 Å of one place, so it makes no hop between them.", "no_binding": "The guest's places with and without the vacancy are 1.0 Å apart, so the difference between two sites might count as binding.", "doubts": ["At the start, the guest lies over 1 Å from its place in the hop of the host's own atom."], "substitution_energy_eV": {"r²SCAN": 1.22, "PBEsol": 1.43, "RPBE": 1.01}, "barrier_of_the_host's_own_atom_eV": {"r²SCAN": 0.85, "PBEsol": 0.78, "RPBE": 0.73}, "vacancy's_formation_energy_with_no_guest_eV": {"r²SCAN": 1.59, "PBEsol": 1.97, "RPBE": 1.27}, "in_r²SCAN": {"with_no_vacancy": {"distance_from_the_site_Å": 0.8, "neighbours": {"N": {"count": 2, "shortest_Å": 1.93, "mean_Å": 1.94}, "W": {"count": 5, "shortest_Å": 2.5, "mean_Å": 2.76}}, "charge_e": 0.34, "volume_Å³": 12.8, "moment_μB": 0.0}, "at_the_start": {"neighbours": {"N": {"count": 3, "shortest_Å": 1.95, "mean_Å": 2.06}, "W": {"count": 5, "shortest_Å": 2.71, "mean_Å": 3.03}}, "charge_e": 0.57, "volume_Å³": 12.3, "moment_μB": 0.0, "atoms_near": "N -0.06 -1.15 1.57; N 0.01 -1.48 -1.44; N -2.05 0.66 0.05; W -0.19 -0.01 -2.70; N 2.27 0.35 1.68; W 0.38 2.75 -0.82; W 1.27 2.06 1.72; N -0.51 2.88 1.15; W 2.98 1.20 0.01; N -2.06 -2.49 0.06; W -0.14 -3.11 1.32; W -2.24 2.59 0.14; W -0.93 -0.95 3.24; N 0.29 2.22 -2.71"}}}, {"hop": 3, "cell": 2, "between_sites_of": "W", "no_barrier": "The guest hardly rests at its start, as its path rises by under 0.05 eV, on the band or in the single points.", "left_the_site": "With no vacancy beside it, the guest slid 1.0 Å off the site.", "no_binding": "The guest's places with and without the vacancy are 1.9 Å apart, so the difference between two sites would count as binding.", "doubts": ["At the start, the guest lies over 1 Å from its place in the hop of the host's own atom."], "substitution_energy_eV": {"r²SCAN": 0.66, "PBEsol": 0.9, "RPBE": 0.72}, "barrier_of_the_host's_own_atom_eV": {"r²SCAN": 1.75, "PBEsol": 1.77, "RPBE": 1.7}, "vacancy's_formation_energy_with_no_guest_eV": {"r²SCAN": 1.21, "PBEsol": 1.61, "RPBE": 0.85}, "in_r²SCAN": {"with_no_vacancy": {"distance_from_the_site_Å": 1.0, "neighbours": {"N": {"count": 3, "shortest_Å": 1.93, "mean_Å": 1.97}, "W": {"count": 5, "shortest_Å": 2.83, "mean_Å": 2.89}}, "charge_e": 0.71, "volume_Å³": 11.0, "moment_μB": 0.0}, "at_the_start": {"neighbours": {"N": {"count": 4, "shortest_Å": 1.93, "mean_Å": 2.07}, "W": {"count": 3, "shortest_Å": 2.78, "mean_Å": 2.85}}, "charge_e": 0.76, "volume_Å³": 11.5, "moment_μB": 0.0, "atoms_near": "N -1.67 0.15 0.96; N 0.91 1.65 0.62; N 1.55 -0.93 1.19; N -0.22 0.33 -2.15; W 0.53 -1.55 -2.24; W 1.35 -2.44 -0.04; W 2.67 0.83 1.01; N 2.34 -0.65 -2.19; N -1.59 -1.71 -2.39; N -2.58 -2.17 0.13; W -2.86 -0.89 1.61; N -0.16 -3.36 0.57; W 0.37 2.70 2.21; W 0.57 1.88 -2.95; W -2.10 0.42 -2.89"}}}, {"hop": 4, "cell": 3, "between_sites_of": "W", "no_barrier": "From both sites the guest relaxed to within 1 Å of one place, so it makes no hop between them.", "no_binding": "The guest's places with and without the vacancy are 1.6 Å apart, so the difference between two sites might count as binding.", "doubts": ["At the start, the guest lies over 1 Å from its place in the hop of the host's own atom."], "substitution_energy_eV": {"r²SCAN": 1.58, "PBEsol": 1.85, "RPBE": 1.38}, "barrier_of_the_host's_own_atom_eV": {"r²SCAN": 1.4, "PBEsol": 1.37, "RPBE": 1.48}, "vacancy's_formation_energy_with_no_guest_eV": {"r²SCAN": 0.33, "PBEsol": 0.96, "RPBE": -0.12}, "in_r²SCAN": {"with_no_vacancy": {"distance_from_the_site_Å": 0.6, "neighbours": {"N": {"count": 2, "shortest_Å": 1.86, "mean_Å": 1.86}, "W": {"count": 7, "shortest_Å": 2.54, "mean_Å": 2.93}}, "charge_e": 0.54, "volume_Å³": 10.8, "moment_μB": 0.0}, "at_the_start": {"neighbours": {"N": {"count": 3, "shortest_Å": 1.79, "mean_Å": 1.85}, "W": {"count": 5, "shortest_Å": 2.83, "mean_Å": 3.06}}, "charge_e": 0.84, "volume_Å³": 11.4, "moment_μB": 0.0, "atoms_near": "N 1.48 -0.39 -0.94; N -1.81 -0.14 -0.03; N 0.68 1.19 1.38; W -1.96 -0.94 -1.82; W 0.69 -1.30 -2.45; N 1.36 -1.26 2.38; W -2.59 1.63 -0.56; N -0.67 -2.59 -1.60; W 0.97 2.97 0.35; N -1.48 -1.97 1.97; N -1.15 2.94 0.26; N 0.50 2.52 -1.98; W 2.43 0.47 2.30; N 1.23 -3.13 0.50; W -3.09 -0.75 1.42; W 3.32 -0.12 -1.15"}}}], "run_times": ["r²SCAN relaxations and elastic bands in our DFT code, for a hop into a vacancy, 8 runs (111 atoms): 20 to 55 s each on one H200.", "searches for lower electronic states, and single points in r²SCAN, PBEsol and RPBE, in our DFT code, 13 runs (111 to 112 atoms): 29 to 101 s each on one H200.", "a search for paths on the learned potential PET-MAD-S 1.6, 4 runs (111 atoms): 82 to 719 s each on 4 vCPUs (AMD EPYC).", "r²SCAN relaxations in our DFT code, of a guest on the host's site, 4 runs (112 atoms): 113 to 448 s each on 8 vCPUs (AMD EPYC, Intel Xeon).", "r²SCAN relaxation of an element's crystal in our DFT code, 2 runs (1 atoms): 9 s each on 8 vCPUs (AMD EPYC).", "PBEsol relaxation of an element's crystal in our DFT code, 2 runs (1 atoms): 7 s each on 8 vCPUs (AMD EPYC).", "RPBE relaxation of an element's crystal in our DFT code, 2 runs (1 atoms): 8 s each on 8 vCPUs (AMD EPYC).", "searches for lower electronic states, and single points in r²SCAN, PBEsol and RPBE, in our DFT code, 2 runs (112 atoms): 30 to 36 s each on one H100."]}